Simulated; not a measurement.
{"formula": "Hf6CoTe2", "space_group": "P-62m", "property": "relaxed structure and formation energy", "method": {"name": "r²SCAN", "program": "dft", "known_error": "On magnetic metals in our tests, it missed measured formation enthalpies by 0.08 eV per atom and volumes by 2% on average. Its competing phases and elements may have used any of our builds. Put on one zero, their energies agreed within 0.13 meV per atom in nine of ten, but about one magnetic run in fifty ended in another state."}, "notes": ["A learned potential took the relaxation's first steps, and DFT finished it. No distortion of lower symmetry was looked for, except any that an order of spins or orbitals brings, so the crystal may be unstable against one.", "The values with spin–orbit coupling rest on a further run, with no atom moved and the spins started along c. All the others leave it out.", "The hull is built from a list of measured and predicted phases of these elements, in the same method. Most of those were relaxed by a learned potential and then loosely by DFT, which in a few left the potential's cell as it was.", "In our tests the cohesive energies of 22 transition metals missed by 0.4 eV per atom on average, and a compound carries its elements' errors in proportion.", "The states at the Fermi level are averaged over about 0.1 eV.", "A label such as Hf1 counts that element's sites, in the structure's order.", "Our list of phases has no other structure of this formula, so none was compared."], "caution": "Some of these results are doubtful; see the notes after them.", "values": {"formation_energy_eV_per_atom": -0.473, "energy_above_hull_meV_per_atom": 6, "cohesive_energy_eV_per_atom": 5.74, "band_gap_eV": 0.0, "states_at_fermi_level_per_eV_per_atom": 0.48, "unenhanced_sommerfeld_coefficient_mJ_per_K2_per_mol_of_atoms": 1.14, "density_g_per_cm3": 12.59, "volume_Å3_per_atom": 20.29, "magnetic_order": "antiferromagnetic", "kind_of_order_is_decided_in_this_method": false, "net_moment_μB_per_formula_unit": 0.0, "formation_energy_with_spin_orbit_eV_per_atom": -0.471, "band_gap_with_spin_orbit_eV": 0.0, "states_at_fermi_level_with_spin_orbit_per_eV_per_atom": 0.51, "dimensions_of_bonding": 3, "is_polar": false, "nearest_neighbours_Å": {"Hf–Co": 2.55, "Hf–Te": 2.95}, "neighbours": {"Hf1": "4 Te at 2.95 Å, 1 Co at 3.08 Å and 8 Hf (4 at 3.23, 2 at 3.30 and 2 at 3.58 Å)", "Hf2": "2 Co at 2.55 Å (89° apart), 2 Te at 3.00 Å and 10 Hf at 3.16 to 3.58 Å", "Co": "9 Hf (6 at 2.55 and 3 at 3.08 Å)", "Te": "9 Hf (6 at 2.95 and 3 at 3.00 Å)"}, "shortest_distances_of_other_pairs_Å": {"Co–Co": 3.58}, "lowest_mixture_of_other_formulas": [{"formula": "Hf3Te2", "space_group": "I4/mmm", "share_of_atoms": 0.556, "formation_energy_eV_per_atom": -0.698, "structure_is_from": "the Materials Project"}, {"formula": "HfCo", "space_group": "Pm-3m", "share_of_atoms": 0.222, "formation_energy_eV_per_atom": -0.412, "structure_is_from": "the Materials Project"}, {"formula": "Hf", "share_of_atoms": 0.222}], "energy_above_that_mixture_meV_per_atom": 6}, "structure": {"cell": {"a": 7.68, "c": 3.576}, "sites": [["Hf", "3f", 0.4014, 0, 0], ["Hf", "3g", 0.7626, 0, 0.5], ["Co", "1a", 0, 0, 0], ["Te", "2d", "1/3", "2/3", 0.5]], "relaxed_in": "r²SCAN", "before_relaxation": {"source": "a calculated one from the Alexandria database", "space_group": "P-62m", "cell": {"a": 7.728, "c": 3.571}, "sites": [["Hf", "3f", 0.4005, 0, 0], ["Hf", "3g", 0.7616, 0, 0.5], ["Co", "1a", 0, 0, 0], ["Te", "2d", "1/3", "2/3", 0.5]]}}, "notes_on_the_results": {"notes": ["Through its 4 Te, Hf1 shares edges with 8 Hf, and corners with 16 Hf (Hf–Te–Hf 66 to 143°). Through its 2 Te, Hf2 shares edges with 2 Hf, and corners with 12 Hf (Hf–Te–Hf 66 to 143°). That count leaves out Co.", "The formation energy is relative to hcp Hf, ferromagnetic fcc Co (lower in r²SCAN than its usual form) and trigonal Te.", "The relaxed crystal is itself among the listed phases, one built by analogy with a form of Zr₆CoTe₂.", "The magnetic order is undecided, since the lowest states are too close to rank with confidence. DFT often gives a metal weak moments that the real one lacks, so this one's may not be real."]}, "run_times": {"relaxation_and_ground_state": ["The learned potential PET-OMat, first guess at the structure, which DFT may not use (9 atoms): 6 s on 4 vCPUs (AMD EPYC).", "r²SCAN single point, 7 runs: from 16 s (9 atoms, 250 k-points, light settings) to 76 s (18 atoms, 5×5×5 k-mesh, spin-polarised, light settings) on 4 vCPUs (AMD EPYC), summing to 4.4 min.", "r²SCAN single point, 4 runs (18 atoms, spin-polarised): from 56 s (180 k-points, light settings) to 4.3 min (512 k-points) on 16 vCPUs (AMD EPYC), summing to 9.7 min.", "r²SCAN relaxation (9 atoms, 275 k-points, 6 steps): 39 s on 4 vCPUs (AMD EPYC).", "r²SCAN single point with band energies (18 atoms, 512 k-points, bands at 115 k-points, spin-polarised): 5.3 min on 16 vCPUs (AMD EPYC).", "r²SCAN single point with density of states, 2 runs (18 atoms, 4×4×4 k-mesh, 8×8×8 k-mesh for the density of states, spin-polarised): 80 s to 1.8 min each on 16 vCPUs (AMD EPYC).", "r²SCAN+SOC single point with density of states (18 atoms, 4×4×4 k-mesh, 8×8×8 k-mesh for the density of states): 6.1 min on 16 vCPUs (AMD EPYC).", "Together these used 6.8 vCPU-hours."]}}